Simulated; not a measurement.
{"formula": "VMo3Se8", "space_group": "P-6m2", "property": "orbital make-up of the electronic states", "method": {"name": "r²SCAN+rVV10, with Löwdin's projections of the states", "program": "our DFT code", "known_error": "In our tests on 61 crystals, our DFT code and VASP agreed within 0.05 eV on a centre and 1 point on a share nine times in ten, but another choice of orbitals often changes a share by 10 to 60% of itself, and typically moves a centre by 0.1 eV, or by 0.3 for an early metal's d and 0.7 for a metal's p."}, "notes": ["Our DFT code projects the states on free atoms' orbitals, made orthogonal by Löwdin's method, and our own script averages over energy, so counts and shares are approximate.", "A shell's centre is the mean energy of the middle 80% of its filled states, over all its element's atoms, and its marks are the means around their 10% and 90% points. Its count includes its share of the bonds, so a formally empty shell has one too.", "Energies are from the Fermi level, and states are counted down to −17 eV. A shell may have gaps between its marks, so its centre is a mean and needn't be a level. Weight in a distant band can pull a mark far out, and the centre too.", "Densities of states are of both spins, and are converged to about 5%, except beside narrow peaks and in dips. Those at the Fermi level are averaged over about 0.1 eV, so beside a steep edge they take in its tail.", "The rest of the states lies in shells that aren't named, such as most elements' outer s, or in no orbital, as between the atoms. Most metals' empty p shells aren't projected on, so their neighbours' counts and shares take in part of that weight.", "These states are calculated without spin–orbit coupling, which would split Se 4p.", "The remaining notes are on the crystal's structure and ground state.", "r²SCAN+rVV10 can give a metal moments that are too large, or that the real one lacks, and can choose the wrong order."], "caution": "The crystal's structure or ground state is in some doubt; see the notes after the results.", "values": {"filled_shells": {"V 3d": {"electrons_per_atom": 3.8, "centre_eV": -2.49, "lower_mark_eV": -6.0, "upper_mark_eV": -1.0}, "Mo 4d": {"electrons_per_atom": 5.2, "centre_eV": -2.99, "lower_mark_eV": null, "upper_mark_eV": -0.9}, "Se 4p": {"electrons_per_atom": 4.2, "centre_eV": -3.48, "lower_mark_eV": -5.7, "upper_mark_eV": -1.4}}, "states_at_the_fermi_level_per_eV_per_atom": 0.046, "mean_states_per_eV_per_atom_in_ranges_from_the_fermi_level": {"−1.5 to 0 eV": 0.51, "−0.3 to 0 eV": 0.042, "0 to 0.3 eV": 0.12, "0 to 1.5 eV": 0.28}, "shares_at_the_fermi_level_percent": {"V 3d": 56, "Se 4p": 18, "Mo 4d": 18, "the rest": 8}, "states_at_the_fermi_level_per_eV_per_atom_of_its_element": {"V 3d": 0.31, "Mo 4d": 0.033, "Se 4p": 0.013}}, "structure": {"cell": {"a": 3.315, "c": 26.051}, "sites": [["V", "1a", 0, 0, 0], ["Mo", "1d", "1/3", "2/3", 0.5], ["Mo", "2g", 0, 0, 0.2496], ["Se", "2g", 0, 0, 0.4365], ["Se", "2h", "1/3", "2/3", 0.0609], ["Se", "2i", "2/3", "1/3", 0.1862], ["Se", "2i", "2/3", "1/3", 0.3131]], "relaxed_in": "r²SCAN+rVV10", "starting_structure": "a calculated one, made by putting other elements into a structure from the Materials Project or the Crystallography Open Database and relaxing it with the learned potential PET-OMat"}, "ground_state": {"method": "r²SCAN+rVV10", "program": "our DFT code", "energy_above_hull_meV_per_atom": 3, "magnetic_order": "ferromagnetic", "kind_of_order_is_decided_in_this_method": false}, "notes_on_the_results": {"notes": ["Part of Mo 4d lies far down, among the s bands, which pull its lower mark down to −7.5 eV, so that isn't given as a value.", "Within 1.5 eV of the Fermi level the density of states, per eV and atom and averaged over about 0.1 eV, is highest (1.13) at −1.10 eV. Within 1.5 eV of the Fermi level it is lowest (0.033) at −0.05 eV.", "The remaining notes are on the crystal's structure and ground state.", "The magnetic order is undecided, since the lowest states are too close to rank with confidence.", "The V ions lie on a symmetry axis and, by a rough count from the net moment, may have their d level partly filled, and no run started from a Jahn–Teller distortion that alternates from ion to ion. So r²SCAN+rVV10 could have missed a gap that needs such a distortion, or an order of the orbitals or charges.", "The ground state's bands, in r²SCAN+rVV10, touch or overlap only slightly, and that functional can close a real gap."]}, "run_times": {"this_property": ["Our DFT code, r²SCAN+rVV10 single point with density of states (12 atoms, 432 k-points, 1,587-point k-mesh for the density of states, spin-polarised): 93 s on 16 vCPUs (AMD EPYC)."]}}